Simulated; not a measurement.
{"formula": "TiFeRuGe", "space_group": "F-43m", "property": "large polarons", "method": {"name": "r²SCAN, by Fröhlich's model and Feynman's solution of it, from the band masses, the Born charges and the vibrations at Γ", "program": "dft", "known_error": "In our tests on six simple semiconductors and halides, the electrons' coupling lay within 20% of the value that follows from measurements in five (listed by Devreese, arXiv:cond-mat/0004497) and was half of it in CuCl (whose measured phonon we took from memory), and holes, edges of d or f bands and compounds of Pb, Bi or Po weren't tested."}, "notes": ["Masses are in electron masses, at the polar phonons' energy from each band edge, and α is the Fröhlich coupling. The model leaves out short-range forces, which can trap a carrier whatever its α.", "Here k is in the reciprocal vectors of the cell that is given.", "The remaining notes are on the crystal's structure and ground state.", "r²SCAN puts the magnetic metals Cr, Fe and Co too low in energy beside many of their compounds, so one that has been made can seem unstable, most of all where that element is among its competing phases.", "In an intermetallic compound, boride, carbide or silicide of a transition metal, the gap in r²SCAN can be too wide as well as too narrow."], "caution": "Some of these results are doubtful; see the notes after them.", "structure": {"cell": {"a": 5.907}, "sites": [["Ti", "4a", 0, 0, 0], ["Fe", "4c", 0.25, 0.25, 0.25], ["Ru", "4d", 0.75, 0.75, 0.75], ["Ge", "4b", 0.5, 0.5, 0.5]], "relaxed_in": "r²SCAN", "starting_structure": "a calculated one from the Open Quantum Materials Database"}, "values": {"electron_frohlich_coupling": 0.381, "electron_polaron_binding_meV": 16, "electron_polaron_mass_m_e": 1.6, "hole_frohlich_coupling": 0.156, "hole_polaron_binding_meV": 6.6, "hole_polaron_mass_m_e": 0.3, "mean_longitudinal_polar_phonon_meV": 43}, "ground_state": {"method": "r²SCAN", "program": "dft", "energy_above_hull_meV_per_atom": 84, "magnetic_order": "none"}, "notes_on_the_results": {"notes": ["ε∞ is 29.18 and ε₀ is 55.0, and 1/ε∞ − 1/ε₀, as a mean over directions, is 0.0161. The longitudinal polar modes that screen most lie at about 43 meV.", "Electrons, at a point near k = (0.85, 0, 0): the conductivity mass is 1.4, and α uses ⟨√m⟩² = 1.7. Summed over the polar modes, α is 0.38, and with a mean phonon of 43 meV the length √(ħ/2mω) is 7.2 Å. The polaron is bound by 16.3 meV, and its mass is 1.6. With the band's anisotropy, the coupling is taken to add to the polaron's mass as α = 0.52 would in a round band. By direction and band, the masses run from about 0.89 to 10 or more, so one mass stands for them only roughly. At 0.74 Å⁻¹ from this edge the band is still within 0.05 eV of it, where even the heaviest fitted mass would put it 0.20 eV away. So the band is flatter along that way than the model takes it to be, or has another valley there, and these carriers' values are rough.", "Holes, at Γ: the conductivity mass is 0.29, and α uses ⟨√m⟩² = 0.29, over 3 bands. Summed over the polar modes, α is 0.16, and with a mean phonon of 43 meV the length √(ħ/2mω) is 17.5 Å. The polaron is bound by 6.6 meV, and its mass is 0.30.", "With so narrow a calculated gap, ε∞ and a light band's mass can be far off, and the polarons' values with them."]}, "run_times": {"this_property": ["r²SCAN DFPT Γ-point phonons, permittivity and Born charges with their ground state (4 atoms, 9×9×9 k-mesh, 14×14×14 k-mesh for the density and further k-points of its own for the field's response): 50 s on 4 vCPUs (Intel Xeon).", "r²SCAN single point with band energies, 3 runs (4 atoms, 432 k-points): from 3 s (bands at 1 k-point) to 9 s (bands at 50 k-points) on 4 vCPUs (AMD EPYC), summing to 16 s.", "Together these used 4.4 vCPU-minutes."]}}